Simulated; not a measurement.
{"formula": "EuCu2Ga3", "space_group": "P6/mmm", "property": "electric field gradients and quadrupole couplings", "method": {"name": "r²SCAN", "program": "dft", "known_error": "In our tests on 74 crystals, none a known magnet or with a U, 83 quadrupole couplings lay typically 10% from the measured ones, but small ones can be far off, and in four salts with nearly degenerate d orbitals Fe's Mössbauer splittings were mostly 1.6 to 3 times too large."}, "notes": ["The gradients are for atoms at rest. Vzz is the tensor's principal value of largest size. A coupling is the size of eQVzz/h, for the isotope's tabulated quadrupole moment Q (Stone, IAEA, INDC(NDS)-0833, 2021).", "Spin–orbit coupling is left out, which can move the gradients at and beside Eu. In our tests it moved some heavy elements' by next to nothing, and Bi's in Bi₂Se₃ by over half.", "We haven't compared a gradient at Eu with measurement, so the known error doesn't cover it.", "The gradients are those of the magnetic state, whose order, uneven filling of the orbitals or slight distortion can give a site a gradient or an asymmetry that the structure's symmetry forbids. Where it makes a site's atoms differ, the largest is given. An NQR line leaves out the hyperfine field of that order, which would split it.", "The remaining notes are on the crystal's structure and ground state.", "r²SCAN puts Eu's filled 4f levels too high, which narrows the gap of a compound of divalent Eu or closes it, and its volume can be 5% too small. It also binds trivalent Eu too weakly, by about 0.6 eV for each Eu atom beyond its usual error, in our test against measurement.", "r²SCAN can choose the wrong magnetic order in a metal."], "caution": "Some of these results are doubtful; see the notes after them.", "values": {"sites": {"Eu": {"Vzz_1e21_V_per_m2": 7.59, "asymmetry": 0.0, "isotope": "151Eu", "quadrupole_coupling_size_MHz": 166, "highest_NQR_line_MHz": 49.7}, "Cu": {"Vzz_1e21_V_per_m2": -0.57, "asymmetry": 0.0, "Vzz_axis": "along c", "isotope": "63Cu", "quadrupole_coupling_size_MHz": 3.03, "highest_NQR_line_MHz": 1.52}, "Ga": {"Vzz_1e21_V_per_m2": -4.51, "asymmetry": 0.46, "isotope": "69Ga", "quadrupole_coupling_size_MHz": 18.7, "highest_NQR_line_MHz": 9.65}}}, "structure": {"cell": {"a": 5.37, "c": 4.061}, "sites": [["Eu", "1a", 0, 0, 0], ["Cu", "2c", "1/3", "2/3", 0], ["Ga", "3g", 0.5, 0, 0.5]], "relaxed_in": "r²SCAN", "starting_structure": "a calculated one from the Open Quantum Materials Database"}, "ground_state": {"method": "r²SCAN", "program": "dft", "energy_above_hull_meV_per_atom": 20, "magnetic_order": "antiferromagnetic"}, "notes_on_the_results": {"notes": ["By Löwdin's projections, Cu's d orbitals hold 9.71 electrons, and dxy + dx²−y² − (dxz + dyz)/2 − dz² is +0.05, with z along the axis of Vzz. These counts move charge from anions to cations, so they compare only between sites with like neighbours, and to about 0.03 electron. A positive imbalance makes Vzz more positive, but uneven p orbitals, which aren't counted, often outweigh it.", "At Eu and Ga, a coarser mesh of k-points may change the gradient by up to a quarter, or by 0.04 × 10²¹ V/m² where it is small."]}, "run_times": {"this_property": ["r²SCAN single point with electric field gradients, 2 runs (12 atoms, spin-polarised): 19 s (486 k-points) and 48 s (1,152 k-points) on 16 vCPUs (Intel Xeon).", "r²SCAN single point (12 atoms, 486 k-points, spin-polarised): 37 s on 16 vCPUs (Intel Xeon).", "Together these used 28 vCPU-minutes."]}}